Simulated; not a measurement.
{"property": "energy of a planar fault", "host": "CuAu", "host_structure": "L1₀", "fault": "superlattice extrinsic stacking fault on (1 1 1), with a shift of 1/10[1 1 -2] on each of two neighbouring planes", "series": ["The superlattice extrinsic stacking fault on (1 1 1), with a shift of 1/10[1 1 -2] on each of two neighbouring planes in L1₀ crystals", "Planar faults in L1₀ CuAu"], "definition": "The energy is the excess over the perfect crystal, for each unit of the fault's area. A negative energy means that the faulted crystal lies below the perfect one.", "method": "r²SCAN, with plane waves and PAW, in a periodic cell of 22 atoms with no vacuum, and one fault in its 25 Å. The learned potential PET-MAD relaxed 4 shaken starts, and 4 in cells doubled in the plane. r²SCAN relaxed the ideal structure, the potential's lowest, the form to which another fault had slid and a shake of the best, with the atoms and the cell's third vector free. No atom was added or removed. The plane waves faded out smoothly about a cutoff of 450 eV, with Gaussian smearing of 0.2 eV, and energies are taken to zero width. It was relaxed on 14×9×2 k-points, and its energy is on 28×18×4. The DFT code's search for lower electronic states ran on each final structure, and included magnetic ones. PBEsol, RPBE and LDA repeated it as single points on r²SCAN's structures, at 360, 360 and 360 eV. The structures were scaled by 0.993 for PBEsol, 1.021 for RPBE and 0.982 for LDA, which brings the pure host to that functional's own volume. There is no spin–orbit coupling, and no vibration or temperature. Neighbours are listed out to 3.28 Å, or to 1.22 times the nearest one's distance if that is more.", "known_errors": "This method missed its check against measurements. On 15 faults in eight ordered metals the median error was 41% (57 mJ/m²), 13 were too high, seven of them twofold or more, and only 52 of 75 pairs were in the right order. Cells half as long again moved 14 faults' energies by 1.2 mJ/m² (0.5%) on average, and at most by 9 (2.5%). A search with about three times the starts changed none of 19 boundaries drawn at random. A metal's expansion is an estimate, corrected by the finer mesh's stress and a guessed stiffness, and can differ by 0.05 Å from its relaxed structure's.", "doubts": ["Some of these results are doubtful; see the notes after them."], "fault_energy_mJ_per_m2": {"r2SCAN": -11.7, "PBEsol": -11.6, "RPBE": 7.5, "LDA": -27.4}, "agreement": "The methods disagree on the sign. They span 34.9, or 240% of their mean size.", "at_the_fault_r2SCAN": {"energy_for_each_cell_of_the_plane_meV": -9.5, "area_of_that_cell_ang2": 13.05, "on_the_coarser_mesh_mJ_per_m2": -21.4, "expansion_along_the_normal_ang": 0.03, "nearest_inequivalent_atoms": [{"element": "Cu", "height_ang": -5.39, "neighbours_ang": "1 Cu at 2.665, 2 Au at 2.685, 2 Au at 2.698, 4 Au at 2.704, 2 Cu at 2.864, 1 Cu at 3.064", "bader_charge_e": 0.35}, {"element": "Cu", "height_ang": -3.35, "neighbours_ang": "2 Au at 2.665, 1 Cu at 2.665, 2 Au at 2.675, 2 Au at 2.686, 2 Au at 2.707, 2 Cu at 2.864", "bader_charge_e": 0.35}, {"element": "Au", "height_ang": -3.17, "neighbours_ang": "2 Cu at 2.678, 2 Cu at 2.686, 4 Cu at 2.707, 2 Au at 2.864, 1 Au at 2.920, 1 Au at 3.066, 1 Au at 3.081", "bader_charge_e": -0.35}, {"element": "Au", "height_ang": -1.1, "neighbours_ang": "2 Cu at 2.665, 4 Cu at 2.691, 2 Cu at 2.703, 2 Au at 2.864, 1 Au at 2.953, 1 Au at 3.066, 1 Au at 3.081", "bader_charge_e": -0.36}, {"element": "Cu", "height_ang": -0.9, "neighbours_ang": "1 Cu at 2.632, 2 Au at 2.678, 4 Au at 2.691, 2 Au at 2.703, 2 Cu at 2.864", "bader_charge_e": 0.35}, {"element": "Cu", "height_ang": 1.1, "neighbours_ang": "1 Cu at 2.632, 2 Au at 2.678, 4 Au at 2.691, 2 Au at 2.703, 2 Cu at 2.864", "bader_charge_e": 0.35}, {"element": "Au", "height_ang": 1.3, "neighbours_ang": "2 Cu at 2.665, 4 Cu at 2.691, 2 Cu at 2.703, 2 Au at 2.864, 1 Au at 2.953, 1 Au at 3.066, 1 Au at 3.081", "bader_charge_e": -0.36}, {"element": "Au", "height_ang": 3.36, "neighbours_ang": "2 Cu at 2.678, 2 Cu at 2.686, 4 Cu at 2.707, 2 Au at 2.864, 1 Au at 2.920, 1 Au at 3.066, 1 Au at 3.081", "bader_charge_e": -0.35}, {"element": "Cu", "height_ang": 3.55, "neighbours_ang": "2 Au at 2.665, 1 Cu at 2.665, 2 Au at 2.675, 2 Au at 2.686, 2 Au at 2.707, 2 Cu at 2.864", "bader_charge_e": 0.35}]}, "starts_on_the_coarser_mesh_r2SCAN": [{"start": "the ideal structure", "atoms": 22, "energy_mJ_per_m2": -0.9, "sideways_move_from_the_ideal_ang": 0.03}, {"start": "the potential's lowest", "atoms": 22, "energy_mJ_per_m2": -1.9, "sideways_move_from_the_ideal_ang": 0.08}, {"start": "the form to which another fault had slid", "atoms": 22, "energy_mJ_per_m2": -21.4, "sideways_move_from_the_ideal_ang": 0.14, "ended": "as the one given"}, {"start": "a shake of the best", "atoms": 22, "energy_mJ_per_m2": -21.3, "sideways_move_from_the_ideal_ang": 0.15}], "perfect_crystal_r2SCAN": {"space_group": "P4/mmm (123)", "unstrained_cell_to_which_the_indices_refer": {"a_ang": 4.051, "b_ang": 4.051, "c_ang": 3.541, "alpha": 90.0, "beta": 90.0, "gamma": 90.0}, "bulk_modulus_at_fixed_shape_and_sites_GPa": 157, "atoms": [{"element": "Cu", "neighbours_ang": "8 Au at 2.690, 4 Cu at 2.864", "bader_charge_e": 0.35}, {"element": "Au", "neighbours_ang": "8 Cu at 2.690, 4 Au at 2.864", "bader_charge_e": -0.35}]}, "structure_r2SCAN": {"space_group": "P2/m (10)", "cell_ang": [[2.864, 0.0, 0.0], [0.0, 4.555, 0.0], [0.0, 0.961, 24.505]], "atoms_ang": ["Cu 0.000 2.999 1.138", "Au 1.432 0.718 1.090", "Cu 0.000 1.267 3.278", "Au 1.432 3.545 3.379", "Cu 0.000 3.873 5.642", "Au 1.432 1.584 5.504", "Cu 0.000 2.164 7.687", "Au 1.432 4.429 7.870", "Cu 0.000 4.444 10.133", "Au 1.432 2.161 9.934", "Cu 0.000 1.595 12.138", "Au 1.432 3.878 12.336", "Cu 0.000 3.876 14.583", "Au 1.432 1.610 14.401", "Cu 0.000 2.167 16.628", "Au 1.432 4.455 16.767", "Cu 0.000 4.773 18.993", "Au 1.432 2.495 18.891", "Cu 0.000 3.040 21.133", "Au 1.432 5.321 21.181", "Cu 0.000 1.223 23.388", "Au 1.432 3.500 23.388"]}, "notes_on_the_results": {"doubts": ["In this strongly tetragonal crystal the shift that mirrors the planes is about 1/10[1 1 -2], and not the cubic 1/6, so the fault was built with that. The values are for the lowest form found, in which about the same total shift is spread over three planes. Its layers are rumpled through the whole cell, so its energy may depend on the cell's height. "]}, "run_times": ["r²SCAN relaxation of the perfect crystal, in the DFT code (2 atoms): 34 s on 8 vCPUs (AMD EPYC).", "a search of a boundary's structures on the learned potential PET-MAD, 2 runs (22 atoms): 37 to 44 s each on 16 vCPUs (AMD EPYC).", "r²SCAN relaxation of a fault, with single points of it and of the perfect crystal, in the DFT code, 2 runs (22 atoms): 1,123 to 1,450 s each on 16 vCPUs (AMD EPYC).", "PBEsol search for the perfect crystal's volume, in the DFT code (2 atoms): 20 s on 8 vCPUs (Intel Xeon).", "PBEsol single points on r²SCAN's structures, in the DFT code (22 atoms): 305 s on 16 vCPUs (AMD EPYC).", "RPBE search for the perfect crystal's volume, in the DFT code (2 atoms): 28 s on 8 vCPUs (Intel Xeon).", "RPBE single points on r²SCAN's structures, in the DFT code (22 atoms): 346 s on 16 vCPUs (AMD EPYC 9755).", "LDA search for the perfect crystal's volume, in the DFT code (2 atoms): 18 s on 8 vCPUs (Intel Xeon).", "LDA single points on r²SCAN's structures, in the DFT code (22 atoms): 293 s on 16 vCPUs (AMD EPYC)."]}